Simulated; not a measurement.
{"formula": "Pd2CuAu", "space_group": "P4/mmm", "property": "relaxed structure and formation energy", "method": {"name": "r²SCAN", "program": "dft", "known_error": "On alloys and other crystals with few anions or none in our tests, it missed measured formation enthalpies by 0.05 eV per atom and volumes by 1.5% on average. Its competing phases and elements may have used any of our builds. Put on one zero, their energies agreed within 0.13 meV per atom in nine of ten, but about one magnetic run in fifty ended in another state."}, "notes": ["A learned potential took the relaxation's first steps, and DFT finished it. No distortion of lower symmetry was looked for, except any that an order of spins or orbitals brings, so the crystal may be unstable against one.", "The values with spin–orbit coupling rest on a further run, with no atom moved. All the others leave it out.", "The hull is built from a list of measured and predicted phases of these elements, in the same method. Most of those were relaxed by a learned potential and then loosely by DFT, which in a few left the potential's cell as it was.", "In our tests the cohesive energies of 22 transition metals missed by 0.4 eV per atom on average, and a compound carries its elements' errors in proportion.", "The states at the Fermi level are averaged over about 0.1 eV.", "The formation energy is relative to fcc Pd (ferromagnetic in r²SCAN, unlike the real metal; the moments lower that metal by about 10 meV per Pd atom), fcc Cu and fcc Au."], "values": {"formation_energy_eV_per_atom": -0.097, "energy_above_hull_meV_per_atom": 20, "cohesive_energy_eV_per_atom": 3.98, "band_gap_eV": 0.0, "states_at_fermi_level_per_eV_per_atom": 0.57, "unenhanced_sommerfeld_coefficient_mJ_per_K2_per_mol_of_atoms": 1.35, "density_g_per_cm3": 13.28, "volume_Å3_per_atom": 14.79, "magnetic_order": "none", "formation_energy_with_spin_orbit_eV_per_atom": -0.105, "band_gap_with_spin_orbit_eV": 0.0, "states_at_fermi_level_with_spin_orbit_per_eV_per_atom": 0.62, "dimensions_of_bonding": 3, "is_polar": false, "nearest_neighbours_Å": {"Cu–Au": 2.74, "Pd–Pd": 2.74}, "neighbours": {"Pd": "4 Pd at 2.74 Å, 4 Cu at 2.76 Å and 4 Au at 2.76 Å [cuboctahedron]", "Cu": "4 Au at 2.74 Å and 8 Pd at 2.76 Å [cuboctahedron]", "Au": "4 Cu at 2.74 Å and 8 Pd at 2.76 Å [cuboctahedron]"}, "shortest_distances_of_other_pairs_Å": {"Cu–Cu": 3.88, "Au–Au": 3.88}, "lowest_mixture_of_other_formulas": [{"formula": "PdAu", "space_group": "I4_1/amd", "share_of_atoms": 0.5, "formation_energy_eV_per_atom": -0.111, "structure_is_from": "our own calculations"}, {"formula": "PdCu", "space_group": "Pm-3m", "share_of_atoms": 0.5, "formation_energy_eV_per_atom": -0.124, "structure_is_from": "the Materials Project"}], "energy_above_that_mixture_meV_per_atom": 20}, "structure": {"cell": {"a": 3.876, "c": 3.938}, "sites": [["Pd", "2e", 0, 0.5, 0.5], ["Cu", "1a", 0, 0, 0], ["Au", "1c", 0.5, 0.5, 0]], "relaxed_in": "r²SCAN", "before_relaxation": {"source": "a calculated one from the Alexandria database", "space_group": "P4/mmm", "cell": {"a": 3.948, "c": 3.944}, "sites": [["Pd", "2e", 0, 0.5, 0.5], ["Cu", "1a", 0, 0, 0], ["Au", "1c", 0.5, 0.5, 0]]}}, "notes_on_the_results": {"notes": ["Another structure of this formula, one from Alexandria in space group P4/mmm too but with its atoms arranged differently, lies 8 meV per atom below the crystal. That structure has a formation energy of −0.105 eV per atom and 14.7 Å³ per atom, and is listed with 4 atoms in its primitive cell. On its own mesh of k-points, that structure's gap is zero in r²SCAN.", "No lower state came from starting with parallel spins."]}, "run_times": {"relaxation_and_ground_state": ["The learned potential PET-MAD, first guess at the structure, which DFT may not use (4 atoms): 11 s on 4 vCPUs (AMD EPYC).", "r²SCAN single point, 4 runs (4 atoms): from 7 s (150 k-points, spin-polarised) to 10 s (588 k-points, spin-polarised, light settings) on 4 vCPUs (Intel Xeon), summing to 33 s.", "r²SCAN relaxation (4 atoms, 600 k-points, 5 steps): 14 s on 4 vCPUs (Intel Xeon).", "r²SCAN relaxation (4 atoms, 3,528 k-points, 6 steps): 13 s on 16 vCPUs (Intel Xeon).", "r²SCAN single point with band energies (4 atoms, 686 k-points, bands at 333 k-points): 19 s on 4 vCPUs (Intel Xeon).", "r²SCAN single point with density of states (4 atoms, 2,662 k-points): 27 s on 4 vCPUs (Intel Xeon).", "r²SCAN+SOC single point with density of states (4 atoms, 2,662 k-points): 10 s on 16 vCPUs (AMD EPYC).", "Together these used 13 vCPU-minutes."]}}